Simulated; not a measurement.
{"material": "amorphous SiO₂/largely crystalline HfO₂ with an oxide layer of 50% Li and 50% P", "family": "dipole layers between amorphous silica and largely crystalline hafnia", "design": {"dopant": "Li", "codopant": "P", "share": 50}, "added_cations_1e14_per_cm2": {"Li": 3.63, "P": 3.63}, "method": "Learned potentials made this structure. NEP89 quenched the two films, and PET-MAD relaxed them, and then, with every mass set to 25 u, melted the middle of the stack at 5000 K, held it at 3200 K for 4.5 ps, cooled it to 1400 K in 9 ps and then to 100 K, and relaxed it. r²SCAN at 500 eV (PAW, Γ point, dipole correction) then relaxed it for up to 12 steps, towards 0.12 eV/Å. Atoms tagged 0 stayed where the potentials put them, and those tagged 2 moved as one body. The undoped stacks' and crystalline oxides' values were calculated beforehand in the DFT code, with the same PAW files. A threshold shift is the vacuum step of a blank, which is the same stack with a layer of HfO₂, less this stack's. In trials with P alone, no chain of bonds joined the silica to the hafnia in 3 of 16 cells. The shift of such a cell is that of two separate faces with the oxide between them, and not of a bonded gate stack.", "check_against_measurements": "This method missed its check: for six elements, differences between mean shifts were 0.32 V off, where 0.25 was allowed and predicting no change gives 0.44. That supports a large change's direction, and not its size. The other quantities are unchecked. No measured shift was compared for Li. No measured shift was compared for P.", "limits": "There is no silicon channel, gate metal or fixed charge, and the layer was put at the interface by hand. The potentials have no explicit long-range electrostatics. PET-MAD's energies favour large dipoles more than r²SCAN's do, so it probably exaggerates differences between layers. The slab's free faces can set its gap. The melt's height is fixed by an assumed volume for each oxide, which the added thickness mostly repeats.", "note": "This is one small glass. Its step scatters from glass to glass by 0.6 to 1.2 V, depending on the layer, so only the mean of many is a prediction. A state's shares are as the DFT code divides it among the atoms, and another division would give other shares.", "zero_of_the_shifts": "The blank only adds HfO₂ to HfO₂, which should shift nothing, yet its vacuum step lies 0.26 ± 0.05 V from that of the stack with no layer, for an unknown cause. So the zero of these shifts is unsure by about that much, and those from the blank were mostly more negative than the measured ones.", "threshold_shift_of_all_cells_V": {"mean": -0.717, "standard_error": 0.1, "cells": 127, "mean_from_the_stack_with_no_layer": -0.445}, "r2SCAN": {"vacuum_step_hafnia_less_silica_eV": -0.116, "slab_gap_eV": 4.224, "highest_filled_state_shares": {"Si": 0.0, "O": 0.95, "Hf": 0.05, "Li": 0.0, "P": 0.0}, "lowest_empty_state_shares": {"Si": 0.0, "O": 0.44, "Hf": 0.55, "Li": 0.0, "P": 0.01}, "threshold_shift_V": -2.026, "largest_force_left_eV_per_angstrom": 0.093, "dopants": {"Li": {"effective_coordination_number": 3.05, "oxygen_bond_angstrom": 1.946, "share_of_its_oxygens_on_Si": 0.43, "share_of_its_oxygens_on_Hf": 0.5}, "P": {"effective_coordination_number": 3.9, "oxygen_bond_angstrom": 1.535, "share_of_its_oxygens_on_Si": 0.25, "share_of_its_oxygens_on_Hf": 0.62}}, "Si_O_Si_bridges": 45, "oxygens_on_one_Si": 7, "O_O_bonds": 0}, "structure_from_the_learned_potentials": {"cell_angstrom": [10.5, 10.5, 29.0], "elements": "Si Si O O O Si O Si Si O O Si O O Si O O O O O O Si O O Si Si Si Si O O O Si O O O O Si O Si O O O O O Si O O O Si O O Si O Si O O Si O O O Si O Si O O O O O Si O Si O Hf O Hf O O O O O O O O O Hf Hf Hf Hf O O O O O O O Hf Hf Hf O O O O O Hf Hf O O O O Hf O Hf O O O Hf O Hf Hf O Hf O O Hf O O O O Hf Hf Hf O Hf O O O O O Hf O Hf O O O O Li Li O O Li Li O O O O O P P O O O P P O", "tags": "11010011101110000100101101000010011000100000001101111100010111110011101111111111112121212122211211222122222122221212212212121221212111212111122211111111111111111111", "positions_angstrom": [[9.558, 5.286, 12.494], [5.768, 7.571, 9.553], [6.332, 1.3, 5.213], [3.462, 4.682, 10.766], [5.314, 8.679, 8.42], [4.929, 1.329, 6.067], [4.707, 2.438, 11.074], [7.574, 4.229, 10.506], [0.174, 9.42, 10.934], [9.841, 3.925, 6.94], [6.038, 4.697, 10.611], [1.947, 8.492, 13.132], [0.503, 0.087, 9.832], [1.359, 10.039, 5.46], [8.41, 9.022, 7.407], [3.289, 8.158, 5.64], [5.456, 6.79, 6.436], [8.509, 5.316, 11.271], [3.045, 9.826, 7.652], [9.927, 9.384, 6.978], [4.446, 6.807, 10.01], [8.284, 3.799, 7.402], [9.873, 1.906, 11.108], [3.353, 4.896, 19.04], [10.483, 0.13, 6.105], [9.927, 7.586, 14.523], [7.74, 1.018, 5.987], [6.879, 6.454, 7.131], [4.402, 2.863, 6.147], [0.426, 1.409, 6.975], [2.138, 1.914, 10.699], [3.821, 6.833, 6.419], [3.861, 0.31, 5.376], [4.834, 4.296, 13.02], [9.608, 3.844, 13.234], [8.003, 7.577, 6.802], [0.567, 2.962, 7.366], [3.082, 6.84, 7.897], [0.628, 1.728, 10.114], [7.867, 2.301, 6.974], [8.279, 9.181, 8.999], [9.19, 0.723, 5.234], [6.716, 6.516, 8.75], [3.444, 5.372, 5.792], [4.472, 10.071, 8.426], [1.948, 3.514, 6.792], [8.314, 0.955, 13.067], [4.075, 0.129, 9.892], [2.856, 9.693, 6.022], [9.289, 6.487, 13.524], [7.55, 2.918, 11.422], [3.442, 5.686, 9.304], [6.582, 8.363, 10.72], [8.331, 1.537, 11.609], [8.104, 3.951, 8.993], [0.556, 2.949, 8.984], [3.469, 4.04, 6.742], [0.575, 7.982, 10.241], [7.447, 10.14, 6.769], [1.023, 7.782, 14.25], [4.798, 4.033, 11.416], [1.061, 9.579, 12.285], [1.323, 6.705, 10.971], [0.511, 5.574, 11.789], [3.98, 4.497, 8.247], [5.157, 0.792, 7.6], [1.833, 5.99, 9.636], [7.502, 0.502, 10.632], [3.62, 1.27, 10.955], [7.414, 4.981, 6.706], [7.797, 9.426, 10.511], [9.141, 9.196, 11.395], [9.403, 9.394, 18.347], [1.542, 3.607, 13.745], [7.658, 2.013, 19.589], [10.32, 3.97, 15.624], [9.348, 5.948, 18.312], [5.876, 7.862, 20.204], [9.56, 10.33, 16.702], [5.607, 9.841, 13.127], [3.898, 10.431, 18.947], [7.587, 1.514, 15.685], [2.345, 9.585, 23.778], [3.974, 7.671, 17.905], [2.343, 2.901, 22.253], [5.82, 7.625, 16.993], [5.842, 8.15, 22.259], [7.586, 6.968, 19.563], [4.093, 6.747, 21.773], [5.814, 2.678, 20.129], [9.345, 9.582, 23.783], [7.593, 9.269, 21.966], [2.342, 1.525, 23.725], [7.665, 8.234, 17.965], [9.334, 2.911, 20.138], [4.095, 0.236, 23.35], [2.421, 9.101, 18.429], [2.402, 3.992, 17.566], [2.344, 6.776, 23.728], [0.594, 9.269, 21.963], [0.596, 6.748, 21.772], [1.13, 5.644, 17.312], [0.593, 4.019, 21.96], [5.843, 2.902, 22.253], [7.594, 0.235, 23.351], [2.341, 4.334, 23.78], [7.592, 6.749, 21.772], [6.06, 6.088, 18.495], [4.092, 1.498, 21.769], [7.594, 5.485, 23.352], [0.596, 1.497, 21.767], [9.344, 2.901, 22.253], [3.338, 4.505, 15.906], [5.845, 4.33, 23.782], [8.865, 0.496, 19.388], [4.093, 5.485, 23.354], [7.595, 1.497, 21.768], [9.075, 0.418, 14.822], [0.594, 5.485, 23.351], [9.344, 6.772, 23.726], [0.444, 1.678, 19.572], [4.094, 4.019, 21.965], [2.504, 7.802, 20.056], [9.344, 8.151, 22.257], [5.675, 6.408, 15.455], [4.097, 9.272, 21.962], [9.344, 1.521, 23.722], [2.294, 2.425, 20.143], [2.345, 8.152, 22.256], [4.074, 1.79, 19.56], [0.594, 0.236, 23.349], [4.213, 0.808, 14.699], [4.26, 0.421, 16.661], [9.248, 8.072, 20.112], [5.843, 9.579, 23.787], [3.25, 9.134, 13.835], [9.344, 4.332, 23.78], [0.849, 10.274, 19.028], [4.984, 4.655, 14.981], [2.642, 9.88, 16.652], [4.217, 6.593, 19.601], [5.845, 1.519, 23.72], [7.594, 4.019, 21.963], [5.841, 6.77, 23.728], [7.991, 2.995, 17.739], [2.064, 4.192, 12.128], [0.551, 7.122, 19.982], [10.497, 1.769, 14.466], [3.597, 2.268, 17.652], [9.731, 3.797, 17.344], [1.496, 7.637, 8.445], [6.177, 1.426, 17.778], [9.17, 8.964, 14.401], [9.783, 6.911, 16.036], [0.457, 7.898, 17.988], [3.464, 0.554, 12.389], [0.199, 3.31, 14.335], [10.424, 6.534, 17.396], [0.76, 2.854, 18.049], [2.366, 7.351, 12.034], [5.533, 9.466, 16.455], [4.284, 10.318, 13.505], [6.963, 2.337, 16.778], [6.069, 3.382, 16.113]]}, "structure_after_r2SCAN": {"cell_angstrom": [10.5, 10.5, 29.0], "elements": "Si Si O O O Si O Si Si O O Si O O Si O O O O O O Si O O Si Si Si Si O O O Si O O O O Si O Si O O O O O Si O O O Si O O Si O Si O O Si O O O Si O Si O O O O O Si O Si O Hf O Hf O O O O O O O O O Hf Hf Hf Hf O O O O O O O Hf Hf Hf O O O O O Hf Hf O O O O Hf O Hf O O O Hf O Hf Hf O Hf O O Hf O O O O Hf Hf Hf O Hf O O O O O Hf O Hf O O O O Li Li O O Li Li O O O O O P P O O O P P O", "tags": "11010011101110000100101101000010011000100000001101111100010111110011101111111111112121212122211211222122222122221212212212121221212111212111122211111111111111111111", "positions_angstrom": [[9.582, 5.299, 12.529], [5.768, 7.571, 9.555], [6.332, 1.3, 5.213], [3.462, 4.668, 10.728], [5.314, 8.679, 8.42], [4.929, 1.329, 6.067], [4.672, 2.448, 11.165], [7.567, 4.217, 10.508], [0.161, 9.41, 10.976], [9.841, 3.925, 6.94], [6.031, 4.68, 10.581], [1.894, 8.497, 13.211], [0.5, 0.07, 9.863], [1.359, 10.039, 5.46], [8.41, 9.022, 7.407], [3.289, 8.158, 5.64], [5.456, 6.79, 6.436], [8.523, 5.253, 11.312], [3.045, 9.826, 7.652], [9.927, 9.384, 6.978], [4.447, 6.812, 10.016], [8.284, 3.799, 7.402], [9.857, 1.927, 11.091], [3.015, 5.042, 18.878], [10.483, 0.13, 6.105], [9.841, 7.642, 14.524], [7.74, 1.018, 5.987], [6.879, 6.454, 7.131], [4.402, 2.863, 6.147], [0.426, 1.409, 6.975], [2.128, 1.932, 10.676], [3.821, 6.833, 6.419], [3.861, 0.31, 5.376], [4.863, 4.424, 13.001], [9.691, 3.934, 13.412], [8.003, 7.577, 6.802], [0.567, 2.962, 7.366], [3.082, 6.84, 7.897], [0.613, 1.712, 10.107], [7.867, 2.301, 6.974], [8.279, 9.181, 8.999], [9.19, 0.723, 5.234], [6.716, 6.516, 8.75], [3.444, 5.372, 5.792], [4.472, 10.071, 8.426], [1.948, 3.514, 6.792], [8.291, 0.951, 13.027], [4.075, 0.162, 9.877], [2.856, 9.693, 6.022], [9.264, 6.573, 13.447], [7.524, 2.906, 11.417], [3.448, 5.692, 9.302], [6.574, 8.365, 10.724], [8.309, 1.532, 11.578], [8.104, 3.951, 8.993], [0.556, 2.949, 8.984], [3.469, 4.04, 6.742], [0.58, 7.975, 10.296], [7.447, 10.14, 6.769], [0.958, 7.791, 14.322], [4.792, 4.061, 11.434], [1.017, 9.574, 12.339], [1.341, 6.7, 11.027], [0.521, 5.534, 11.784], [3.98, 4.497, 8.247], [5.157, 0.792, 7.6], [1.851, 6.023, 9.667], [7.496, 0.502, 10.588], [3.608, 1.27, 10.971], [7.414, 4.981, 6.706], [7.788, 9.424, 10.506], [9.121, 9.195, 11.399], [9.055, 9.551, 18.409], [1.627, 3.29, 13.38], [7.33, 2.216, 19.516], [10.974, 3.947, 15.58], [8.872, 6.19, 18.283], [5.496, 8.031, 20.177], [9.226, 10.441, 16.726], [5.544, 9.914, 13.257], [3.555, 10.67, 18.927], [7.446, 1.694, 15.561], [1.986, 9.749, 23.755], [3.634, 7.858, 17.898], [1.984, 3.065, 22.229], [5.496, 7.827, 17.02], [5.484, 8.314, 22.235], [7.217, 7.135, 19.565], [3.734, 6.91, 21.749], [5.477, 2.846, 20.084], [8.986, 9.745, 23.759], [7.234, 9.432, 21.942], [1.984, 1.689, 23.702], [7.291, 8.45, 18.0], [8.992, 3.1, 20.103], [3.736, 0.4, 23.326], [2.113, 9.309, 18.43], [2.065, 4.136, 17.348], [1.985, 6.939, 23.704], [0.235, 9.432, 21.939], [0.237, 6.912, 21.748], [0.687, 5.71, 17.498], [0.234, 4.182, 21.936], [5.484, 3.066, 22.229], [7.236, 0.398, 23.328], [1.982, 4.497, 23.756], [7.233, 6.912, 21.748], [5.708, 6.247, 18.493], [3.733, 1.661, 21.745], [7.235, 5.649, 23.328], [0.237, 1.66, 21.743], [8.985, 3.065, 22.229], [3.168, 4.727, 15.797], [5.486, 4.494, 23.758], [8.513, 0.681, 19.385], [3.734, 5.649, 23.33], [7.236, 1.661, 21.744], [8.953, 0.486, 14.837], [0.235, 5.648, 23.327], [8.985, 6.936, 23.702], [0.092, 1.842, 19.56], [3.735, 4.183, 21.941], [2.14, 7.963, 20.022], [8.985, 8.315, 22.233], [5.469, 6.631, 15.46], [3.738, 9.435, 21.938], [8.985, 1.685, 23.698], [1.927, 2.625, 20.134], [1.986, 8.315, 22.232], [3.698, 2.042, 19.537], [0.236, 0.4, 23.325], [4.009, 0.925, 14.665], [3.945, 0.619, 16.652], [8.906, 8.23, 20.105], [5.484, 9.743, 23.763], [3.185, 9.159, 13.91], [8.985, 4.495, 23.756], [0.502, 10.419, 19.04], [4.847, 4.871, 14.948], [2.327, 10.075, 16.638], [3.839, 6.722, 19.559], [5.486, 1.683, 23.696], [7.235, 4.183, 21.939], [5.482, 6.934, 23.704], [7.836, 3.132, 17.625], [1.954, 3.896, 11.709], [0.244, 7.307, 19.971], [10.449, 1.778, 14.522], [3.312, 2.464, 17.585], [9.638, 3.724, 17.041], [1.522, 7.642, 8.519], [5.974, 1.616, 17.66], [9.138, 9.044, 14.388], [9.548, 6.91, 15.98], [0.094, 8.048, 17.948], [3.401, 0.472, 12.344], [0.415, 3.229, 14.242], [10.041, 6.674, 17.439], [0.491, 2.89, 17.991], [2.34, 7.356, 12.118], [5.215, 9.664, 16.491], [4.19, 10.362, 13.559], [6.795, 2.487, 16.667], [5.921, 3.559, 16.011]]}, "run_times": ["melt and quench of 2 cells with the learned potential PET-MAD, 64 runs (164 atoms): 2,331 to 5,961 s each on 4 vCPUs (AMD EPYC, Intel Xeon).", "r²SCAN relaxation, 128 runs (164 atoms): 110 to 1,378 s each on 16 vCPUs (AMD EPYC, Intel Xeon).", "HSE06 single point, 4 runs (164 atoms): 411 to 694 s each on 16 vCPUs (AMD EPYC, Intel Xeon)."]}